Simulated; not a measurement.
{"formula": "Tl2YNpO6", "space_group": "Fm-3m", "property": "electric field gradients and quadrupole couplings", "method": {"name": "r²SCAN", "program": "dft", "known_error": "In our tests on 74 crystals, 83 quadrupole couplings of various elements lay typically 10% from the measured ones, and within 25% four times in five, though small ones can be far off."}, "notes": ["The gradients are for atoms at rest. Vzz is the tensor's principal value of largest size. A coupling is the size of eQVzz/h, for the isotope's tabulated quadrupole moment Q (Stone, IAEA, INDC(NDS)-0833, 2021).", "Spin–orbit coupling is left out, which can move the gradients at and beside Tl and Np. In our tests it moved some heavy elements' by next to nothing, and Bi's in Bi₂Se₃ by over half.", "The remaining notes are on the crystal's structure and ground state.", "The ground state's two gaps alone don't show whether spin–orbit coupling has inverted the bands.", "Where empty 5f levels set the gap, that in r²SCAN can be far narrower than a hybrid functional's, and we haven't tested it against measurement.", "With spin–orbit coupling a gap in r²SCAN is usually too narrow, unless the bands are inverted, so it needn't be nearer the real one than the gap without."], "structure": {"cell": {"a": 8.594}, "sites": [["Tl", "8c", 0.25, 0.25, 0.25], ["Y", "4a", 0, 0, 0], ["Np", "4b", 0.5, 0.5, 0.5], ["O", "24e", 0.2646, 0, 0]], "relaxed_in": "r²SCAN", "starting_structure": "a calculated one from the Alexandria database"}, "values": {"sites": {"Tl": {"Vzz_1e21_V_per_m2": 0.0}, "Y": {"Vzz_1e21_V_per_m2": 0.0}, "Np": {"Vzz_1e21_V_per_m2": 0.0}, "O": {"Vzz_1e21_V_per_m2": 2.68, "asymmetry": 0.0, "Vzz_axis": "along ⟨100⟩ (towards a neighbouring Np)", "isotope": "17O", "quadrupole_coupling_size_MHz": 1.66, "highest_NQR_line_MHz": 0.498}}}, "ground_state": {"method": "r²SCAN", "program": "dft", "energy_above_hull_meV_per_atom": 86, "magnetic_order": "none"}, "notes_on_the_results": {"notes": ["Among the atoms of O, Vzz lies along 3 different directions.", "By Löwdin's projections, O's p orbital along the axis of Vzz holds 1.51 electrons, and the two across it 1.62 each on average. These counts move charge from anions to cations, so they compare only between sites with like neighbours, and to about 0.03 electron. In our tests an imbalance of under 0.2 electron followed the gradient poorly."]}, "run_times": {"this_property": ["r²SCAN single point with electric field gradients (10 atoms, 6×6×6 k-mesh): 8 s on 4 vCPUs (Intel Xeon).", "r²SCAN single point (10 atoms, 6×6×6 k-mesh): 9 s on 4 vCPUs (Intel Xeon).", "Together these used 68 vCPU-seconds."]}}